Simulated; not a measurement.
{"formula": "Rb3Sb", "space_group": "P6_3/mmc", "property": "point defect", "of": {"defect": "O on Sb's site"}, "method": {"name": "DD-RSH-CAM supercell at one k-point, with the atoms held where r²SCAN+rVV10 left them after a search in PBEsol, and corrected for its size", "program": "VASP 6.6.1, with our DFT code for the band gap and the permittivities, and pydefect 0.10.1 for the correction", "known_error": "Seventeen donors' levels were 0.19 eV from measured ones on average, but the six deeper than 0.1 eV were 0.4 off and the worst 1.7."}, "notes": ["Charges from +1 to −1 were calculated, in a supercell of 48 atoms whose images lie 10.9 Å apart. There, at one mean-value k-point, away from Γ, VASP relaxed twelve defect structures with PBEsol, and then, with r²SCAN+rVV10, the best at each charge that the defect held. A relaxation stops, often at its first step in the second functional, once it is predicted to gain under 4 meV more in the first or 8 meV in the second, and that gain is counted. One that runs out of steps may have up to 50 meV left. The size correction (after Kumagai and Oba) uses a static permittivity of 9.8 to 15.9 by axis.", "Only the nearest neighbours are listed, so longer bonds may be left out."], "caution": "Some of these results are doubtful; see the notes after them.", "values": {"host_band_gap_eV": 1.01, "stable_charges": [1, 0], "transition_levels": [{"charges": "+1/0", "above_valence_band_eV": null, "below_conduction_band_eV": null}]}, "structure": {"cell": {"a": 6.306, "c": 11.124}, "sites": [["Rb", "2b", 0, 0, 0.25], ["Rb", "4f", "1/3", "2/3", 0.5837], ["Sb", "2c", "1/3", "2/3", 0.25]], "relaxed_in": "r²SCAN+rVV10", "starting_structure": "a calculated one from the Materials Project"}, "ground_state": {"method": "r²SCAN+rVV10", "program": "our DFT code", "energy_above_hull_meV_per_atom": 0, "magnetic_order": "none"}, "notes_on_the_results": {"notes": ["VASP then ran DD-RSH-CAM on three of the defect's structures and on the perfect cell, with the atoms held. Those are the states that were stable in r²SCAN or might become so, and the hybrid hasn't tested any other charge. The valence-band top is the perfect cell's highest level, moved by r²SCAN's step from its k-point to the true top, and the gap of 1.0 eV is DD-RSH-CAM's by our DFT code. These values leave out spin–orbit coupling, which narrows the ground state's gap by 0.03 eV. DD-RSH-CAM's share of exact exchange falls from 100% at short range to 16% at long range, which is the inverse of the crystal's electronic permittivity, and is half way between at 0.5 Å.", "A carrier that is widely spread in r²SCAN isn't shown to be localised in the hybrid. In so small a cell its exchange with itself and the size correction then make its level too deep, so that isn't settled.", "As the Fermi level rises through the gap, the defect's charge goes from +1 to 0. (+1/0) isn't settled, and came out 0.89 eV above the valence-band top and 0.12 eV below the conduction-band bottom. No negative state was found to be stable in the gap (though the crossing (0/−1) lies only 0.13 eV inside the conduction band).", "Counting from the valence-band top, the study from r²SCAN+rVV10's energies, in HSE06's gap of 0.6 eV, has (+1/0) shallow, about 0.017 eV from the conduction-band bottom by a hydrogen-like model.", "At a charge of +1, it has 5 Rb at 2.71 to 3.05 Å, where Sb had 11 Rb at 3.64 to 4.08 Å (of which 6 Rb are now 4.78 to 4.83 Å away), and 9 Rb atoms have moved 0.8 to 0.9 Å off their sites. At a charge of 0, with one unpaired electron, it has 6 Rb at 2.74 to 2.87 Å, where Sb had 11 Rb at 3.64 to 4.08 Å (of which 5 Rb are now 5.27 to 5.63 Å away), and lies 1.7 Å off the site, and 2 Rb atoms have moved 1.2 to 1.4 Å towards the defect's site.", "Another form of this crystal is 3 meV per atom lower, so this one may be unstable to a distortion that this supercell can't hold.", "The remaining notes are on the crystal's structure and ground state.", "In r²SCAN+rVV10, a gap as narrow as this crystal's is often half the real one, or less."]}, "run_times": {"this_property": ["Our DFT code, r²SCAN DFPT permittivity and Born charges with their ground state (8 atoms, 144 k-points, further k-points of its own for the field's response): 53 s on 16 vCPUs (AMD EPYC).", "Our DFT code, RPA@r²SCAN dielectric matrix at one q-point with its ground state (8 atoms, 4 k-points, 1,598 empty bands, 150 eV screening cutoff): 35 s on 16 vCPUs (AMD EPYC).", "Our DFT code, DD-RSH-CAM single point (8 atoms, 75 k-points): 51 s on 16 vCPUs (AMD EPYC).", "Our DFT code, DD-RSH-CAM's screened stand-in single point with band energies (8 atoms, 75 k-points, bands at 3 k-points): 86 s on 16 vCPUs (AMD EPYC).", "Our DFT code, r²SCAN single point, 2 runs (8 atoms): 7 s (32 k-points) and 16 s (144 k-points) on 4 vCPUs (AMD EPYC).", "Our DFT code, r²SCAN single point with band energies, 2 runs (8 atoms, 75 k-points): 15 s (bands at 39 k-points) and 23 s (bands at 56 k-points) on 4 vCPUs (AMD EPYC).", "Our DFT code, HSE06 single point with band energies (8 atoms, 75 k-points, bands at 3 k-points): 1.8 min on 16 vCPUs (AMD EPYC).", "Our DFT code, r²SCAN single point with band energies (8 atoms, 75 k-points, bands at 4 k-points): 8 s on 4 vCPUs (AMD EPYC).", "Our DFT code, r²SCAN DFPT Γ-point phonons, permittivity and Born charges with their ground state (8 atoms, 144 k-points, further k-points of its own for the field's response): 70 s on 16 vCPUs (AMD EPYC).", "Our DFT code, r²SCAN DFPT Γ-point phonons with their ground state (8 atoms, 600 k-points): 84 s on 16 vCPUs (AMD EPYC).", "pydefect, finite-size charge corrections, 13 runs: 2 to 3 s each on 4 vCPUs, summing to 28 s.", "Its runs, timed or not, include those on the perfect crystal, and the semilocal search for the defect's structures."]}}